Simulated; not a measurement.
{"formula": "Ba3Tb2IrO9", "space_group": "P-3m1", "property": "band gap", "method": {"name": "HSE06, without phonons or spin–orbit coupling", "program": "our DFT code", "known_error": "In our one test on a magnet of a 4d or 5d metal HSE06's gap was about 2 eV wider than the measured one, and in 44 magnetic insulators of 3d metals it missed by 0.7 eV on average."}, "notes": ["Whether the gap is direct is judged in the zone of the magnetic cell, which is twice as large as the crystal's primitive cell and folds its bands.", "Real 4f levels can lie within the gap, and absorb light below it.", "Spin–orbit coupling, which is left out, may change this gap.", "The remaining notes are on the crystal's structure and ground state.", "Tb is calculated as trivalent, with its 4f electrons held in the core, so their moment and levels are left out. Its PAW file is pslibrary's, regenerated with an added f projector that was set by agreement with VASP.", "The ground state's values with spin–orbit coupling are our DFT code's without it, plus the changes that VASP finds in r²SCAN, since our DFT code can't add it with our PAW files that hold 4f electrons in the core.", "The magnetic orders were compared without spin–orbit coupling, which is strong on Ir, and can change which is lowest.", "r²SCAN can choose the wrong magnetic order, or give one to a crystal that really has none."], "caution": "The crystal's structure or ground state is in some doubt; see the notes after the results.", "values": {"band_gap_eV": 1.94, "gap_type": "indirect, but nearly direct", "least_direct_gap_eV": 1.96, "band_gap_with_spin_orbit_eV": null}, "structure": {"cell": {"a": 6.055, "c": 7.363}, "sites": [["Ba", "1a", 0, 0, 0], ["Ba", "2d", "1/3", "2/3", 0.3161], ["Tb", "2d", "1/3", "2/3", 0.8266], ["Ir", "1b", 0, 0, 0.5], ["O", "3e", 0.5, 0, 0], ["O", "6i", 0.1513, 0.8487, 0.6495]], "relaxed_in": "r²SCAN", "starting_structure": "a guess, made by putting other elements into another crystal's structure, and relaxing or resizing it with learned potentials"}, "ground_state": {"method": "r²SCAN", "program": "our DFT code", "energy_above_hull_meV_per_atom": 0, "band_gap_eV": 0.87, "band_gap_with_spin_orbit_eV": 0.74, "magnetic_order_without_4f_moments": "antiferromagnetic"}, "notes_on_the_results": {"notes": ["HSE06 with spin–orbit coupling isn't set up here for magnets. The change that the coupling makes in VASP's r²SCAN would leave a gap of 1.81 eV, but what it does to this partly filled shell there needn't hold in HSE06.", "The remaining notes are on the crystal's structure and ground state.", "Tb's filled 4f level can really lie above the anions' bands, and narrow the gap greatly. Tb₂O₃'s measured optical gap is 3.8 eV (quoted by Gillen et al., arXiv:1208.0503), while in our test HSE06 gave 5.1 with Tb's 4f shell frozen.", "The ground state's band edges weren't searched for again with spin–orbit coupling, so its gap with that may be too wide."]}, "run_times": {"this_property": ["Our DFT code, HSE06 single point with band energies (30 atoms, 18 k-points, bands at 8 k-points, spin-polarised): 17 min on 16 vCPUs (Intel Xeon)."]}}